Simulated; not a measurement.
{"formula": "NdCo9Si2", "space_group": "I4_1/amd", "property": "orbital make-up of the electronic states", "method": {"name": "r²SCAN, with Löwdin's projections of the states", "program": "our DFT code", "known_error": "In our tests on 61 crystals, our DFT code and VASP agreed within 0.05 eV on a centre and 1 point on a share nine times in ten, but another choice of orbitals often changes a share by 10 to 60% of itself, and typically moves a centre by 0.1 eV, or by 0.3 for an early metal's d and 0.7 for a metal's p."}, "notes": ["Our DFT code projects the states on free atoms' orbitals, made orthogonal by Löwdin's method, and our own script averages over energy, so counts and shares are approximate.", "A shell's centre is the mean energy of the middle 80% of its filled states, over all its element's atoms, and its marks are the means around their 10% and 90% points. Its count includes its share of the bonds, so a formally empty shell has one too.", "Energies are from the Fermi level, and states are counted down to −12 eV, or −17 for Nd 5d and Si 3p. A shell may have gaps between its marks, so its centre is a mean and needn't be a level. Weight in a distant band can pull a mark far out, and the centre too.", "Densities of states are of both spins, and are converged to about 5%, except beside narrow peaks and in dips. Those at the Fermi level are averaged over about 0.1 eV, so beside a steep edge they take in its tail.", "The rest of the states lies in shells that aren't named, such as most elements' outer s, or in no orbital, as between the atoms. Most metals' empty p shells aren't projected on, so their neighbours' counts and shares take in part of that weight.", "The d shell of Nd is wide enough to take in part of the neighbours' states, so its weight in the filled states and at the Fermi level can be too high.", "The remaining notes are on the crystal's structure and ground state.", "Nd is calculated as trivalent, with its 4f electrons held in the core, so their moment and levels are left out. Its PAW file is pslibrary's, regenerated with an added f projector that was set by agreement with VASP.", "r²SCAN puts the magnetic metals Cr, Fe and Co too low in energy beside many of their compounds, so one that has been made can seem unstable, most of all where that element is among its competing phases.", "r²SCAN can give a metal moments that are too large, or that the real one lacks, and can choose the wrong order."], "values": {"filled_shells": {"Nd 5d": {"electrons_per_atom": 2.5, "centre_eV": -2.73, "lower_mark_eV": -5.7, "upper_mark_eV": -0.5}, "Co 3d": {"electrons_per_atom": 7.8, "centre_eV": -2.53, "lower_mark_eV": -4.5, "upper_mark_eV": -0.8}, "Si 3p": {"electrons_per_atom": 3.2, "centre_eV": -4.71, "lower_mark_eV": -6.9, "upper_mark_eV": -1.4}}, "states_at_the_fermi_level_per_eV_per_atom": 0.7, "mean_states_per_eV_per_atom_in_ranges_from_the_fermi_level": {"−1.5 to 0 eV": 1.02, "−0.3 to 0 eV": 0.84, "0 to 0.3 eV": 0.76, "0 to 1.5 eV": 0.87}, "shares_at_the_fermi_level_percent": {"Co 3d": 72, "Si 3p": 9, "Nd 5d": 7, "the rest": 12}, "states_at_the_fermi_level_per_eV_per_atom_of_its_element": {"Nd 5d": 0.61, "Co 3d": 0.67, "Si 3p": 0.39}}, "structure": {"origin_choice": 2, "cell": {"a": 9.572, "c": 6.537}, "sites": [["Nd", "4a", 0, 0.75, 0.125], ["Co", "4b", 0, 0.25, 0.375], ["Co", "32i", 0.1226, 0.0416, 0.1935], ["Si", "8d", 0, 0, 0.5]], "relaxed_in": "r²SCAN", "starting_structure": "a calculated one from the Materials Project"}, "ground_state": {"method": "r²SCAN", "program": "our DFT code", "energy_above_hull_meV_per_atom": 99, "magnetic_order_without_4f_moments": "ferromagnetic"}, "notes_on_the_results": {"notes": ["Within 1.5 eV of the Fermi level the density of states, per eV and atom and averaged over about 0.1 eV, is highest (1.61) at the lower end of that range. Within 1.5 eV of the Fermi level it is lowest (0.51) at the upper end of that range."]}, "run_times": {"this_property": ["Our DFT code, r²SCAN single point with density of states (24 atoms, 7×7×7 k-mesh, 12×12×12 k-mesh for the density of states, spin-polarised): 3.5 min on 16 vCPUs (AMD EPYC)."]}}